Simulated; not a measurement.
{"formula": "BaB2S4", "space_group": "Cccm", "property": "refractive index and optical absorption", "method": {"name": "r²SCAN by independent particles, moved to HSE06's gap, without excitons, local fields, phonons or spin–orbit coupling", "program": "dft", "known_error": "In our tests on 54 crystals with direct gaps over 1.2 eV, it missed the refractive index measured below the gap by 3% on average, while Abbe numbers were about a quarter too high, and absorption near the edge was often only half the measured."}, "notes": ["The onsets share the error of HSE06's gap. In our tests on 150 semiconductors to which it gave 1 to 4 eV, HSE06 missed the measured gap by 0.3 eV on average, and was up to about 1 eV too narrow in ionic ones.", "Coordinates of k are in the reciprocal axes of the conventional cell.", "The remaining notes are on the crystal's structure and ground state.", "The gap in r²SCAN is typically 20 to 30% too narrow, by our tests."], "caution": "The crystal's structure or ground state is in some doubt; see the notes after the results.", "structure": {"cell": {"a": 5.219, "b": 10.753, "c": 10.772}, "sites": [["Ba", "4a", 0, 0, 0.25], ["B", "8l", 0.0001, 0.252, 0], ["S", "8k", 0.25, 0.25, 0.133], ["S", "8l", 0.2481, 0.8832, 0]], "relaxed_in": "r²SCAN", "starting_structure": "a calculated one from the Alexandria database"}, "values": {"refractive_index_at_long_wavelengths": 2.13, "electronic_permittivity": 4.53, "refractive_index_at_589_nm": 2.19, "refractive_index_at_589_nm_by_polarisation": {"along a": 2.27, "along b": 2.15, "along c": 2.15}, "birefringence_at_long_wavelengths": 0.102, "birefringence_at_589_nm": 0.113, "abbe_number": 26, "onset_of_direct_absorption_at_1_per_μm_eV": 4.24, "onset_above_band_gap_eV": 0.89, "onset_of_direct_absorption_at_10_per_μm_eV": 4.88, "direct_absorption_at_589_nm_per_μm": 0, "efficiency_of_an_ideal_solar_cell_0.5_μm_thick_by_direct_absorption_percent": 0.0}, "ground_state": {"method": "r²SCAN", "program": "dft", "energy_above_hull_meV_per_atom": 30, "magnetic_order": "none"}, "notes_on_the_results": {"notes": ["Every transition is moved up by 0.74 eV, which makes the least direct gap 3.52 eV, as in HSE06. The band gap in HSE06 is 3.34 eV, and without phonons nothing is absorbed between the two.", "The transition across r²SCAN's least direct gap, at the zone-boundary point k = (0, 1, 0), is forbidden or nearly so: its Kane energy 2|p|²/m is under 0.01 eV. The first transition at that point whose mean Kane energy is 1 eV or more lies 2.16 eV higher.", "Direct absorption that is under 1 per μm, but can still matter in a thick piece, begins at the least direct gap of 3.52 eV.", "Some polarisation reaches 1 per μm at 4.14 eV, and at 4.38 eV all of them do, a spread of 0.24 eV. By axis, it is first reached at 4.14 eV along a, 4.38 eV along b and 4.27 eV along c.", "Up to 11 eV, the mean ε₂, smoothed by 0.1 eV, has a peak of 8.5 at 7.6 eV.", "The remaining notes are on the crystal's structure and ground state.", "The crystal lies 30 meV per atom above another structure of this formula, a measured one (COD 1510637) in space group Cc."]}, "run_times": {"this_property": ["HSE06 single point with band energies (14 atoms, 75 k-points, bands at 6 k-points): 22 s on 16 vCPUs (AMD EPYC).", "r²SCAN single point with independent-particle optics (14 atoms, 81 k-points, 108 bands, k·p interpolation between the k-points): 69 s on 4 vCPUs (AMD EPYC).", "r²SCAN single point with independent-particle optics (14 atoms, 81 k-points, 1 k-point for the optics, 37 empty bands): 17 s on 4 vCPUs (AMD EPYC).", "Together these used 12 vCPU-minutes."]}}